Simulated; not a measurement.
{"subject": "a clean grain boundary", "material": "W (bcc)", "boundary": "Σ9 (221)[1-10] symmetric tilt boundary", "method": "Plane-wave PAW DFT in our DFT code, at 0 K, without vibrations or spin–orbit coupling. The cell is a periodic bicrystal of 148 atoms, with two equivalent boundaries about 13 Å apart. r²SCAN relaxed its atoms (to 0.01 eV/Å, from a shaken start in place of the program's test for saddles) and its third vector, with the other two held at r²SCAN's bulk lattice. The boundary's energy is the bicrystal's excess over the perfect crystal, on the same k-points in the plane. The work of separation is the energy to part one boundary into two faces in the same repeat, so it has no plastic work and no larger reconstruction. The faces are as the cut leaves them, and may keep part of the boundary. r²SCAN relaxed the faces on a coarser mesh, and their energy is on the bicrystal's. The values in PBEsol and RPBE are single points on r²SCAN's structures, scaled evenly to each method's own bulk volume. The bicrystal's mesh has 36 k-points, a Gaussian smearing of 0.15 eV is extrapolated to none, and the smooth cutoff's middle is 450 eV in r²SCAN, 450 eV in PBEsol and 450 eV in RPBE. The search for lower electronic states was on for these energies.", "search": "Potentials only proposed the structures. 2,034 trials, many with annealing, varied the grains' slide and the boundary's number of atoms, in repeats of up to 3 coincidence cells. Most ran on the learned potential NEP89, and the learned potential PET-MAD ranked the best. The first two searches, which were independent, ended on the same energy. r²SCAN relaxed 5 candidates, and this is the lowest that ended soundly, or the simplest within 0.003 J/m² plus 0.7% of it. The cut is the weakest that the potential found among 124 flat and wavy ones, with the two weakest compared in r²SCAN.", "lab_check": "This sort missed its lab check, of clean boundaries in metals. The median of three of our higher-energy boundaries stood for a polycrystal. The energies were measured hot, and ours are at 0 K. Works of separation are unchecked.", "our_tests": "These are of samples from all our crystals. Of 62 boundaries searched again, about three times as long and from other seeds, 4 fell by 3 to 5% in energy and no other by over 1%. In 30, grains 1.7 times as thick changed the energy by 1.3% on average (at most 6.5%), and the excess volume by 0.03 Å (10% of its mean). Relaxing 13 again, with no symmetry and the program's own tolerances and test for saddles, left 12 within 0.5%, while one grain of the other transformed. On six, VASP's r²SCAN was within 3% of our DFT code's in the work of separation, and in the energy within 4%, or 0.003 J/m² for a twin of 0.02.", "geometry": {"relation": "The upper grain is the lower one turned by 180° about the boundary's normal.", "disorientation_deg": 38.9, "lower_grain's_directions": {"x": "[1-10]", "y": "[11-4]"}, "r²SCAN_lattice_constants_A": [3.169, 3.169, 3.169], "in_series": ["symmetric tilt about [1-10], at 141.1° (the tilt angle, which is 0° on (001))", "the misorientation of the (114) twin, on other planes through [1-10], at 90.0° (the plane's inclination to (114))"]}, "boundary_energy_J_m2": {"r²SCAN": 2.921, "PBEsol": 2.772, "RPBE": 2.574}, "work_of_separation_J_m2": {"r²SCAN": 4.91, "PBEsol": 5.15, "RPBE": 4.28}, "agreement": "The methods agree on the sign of the boundary's energy, and span 12% of r²SCAN's value. The methods agree on the sign of the work of separation, and span 18% of r²SCAN's value.", "r²SCAN_form": {"about": "A bond joins atoms within 3.83 Å. An atom is disturbed if its nearest shells, of twelve or more atoms, lie, as a root mean square, over a tenth of the shortest bond from their places in either grain. A hole's radius is the distance from its middle to the nearest nucleus. Counts are for one boundary.", "excess_volume_A3_per_A2": 0.24, "repeat_in_coincidence_cells": 3, "repeat's_area_A2": 90.4, "the_boundary's_plane_is": "no mirror or glide plane", "disturbed_atoms_per_nm2": 36.5, "net_bonds_missing_per_nm2": 7.7, "bonds_cut_in_separation_per_nm2": 63.1, "shortest_distances_A": {"bicrystal": {"W–W": 2.5}, "bulk": {"W–W": 2.74}}, "roomiest_hole's_radius_A": {"bicrystal": 2.18, "bulk": 1.77}}, "r²SCAN_sites": {"about": "The 12 most disturbed of the boundary's unlike sites, and then the bulk's.", "columns": ["element", "height_over_the_boundary_A", "in_each_repeat", "bonds", "shortest_bond_A", "mean_bond_A", "voronoi_volume_A3", "bader_charge_e"], "rows": [["W", -0.01, 1, 12, 2.56, 2.86, 15.7, -0.08], ["W", -0.02, 1, 12, 2.56, 2.9, 16.4, -0.03], ["W", 0.01, 1, 12, 2.57, 2.91, 16.5, -0.04], ["W", 0.23, 1, 14, 2.51, 3.08, 17.7, 0.02], ["W", -0.26, 1, 15, 2.5, 3.13, 17.6, 0.01], ["W", 0.77, 1, 13, 2.62, 2.93, 16.4, 0.02], ["W", -0.78, 1, 13, 2.62, 2.93, 16.5, 0.02], ["W", 1.16, 1, 15, 2.62, 3.04, 17.4, 0.11], ["W", 0.97, 1, 12, 2.5, 2.84, 15.7, -0.01], ["W", -0.97, 1, 12, 2.51, 2.85, 15.8, 0.0], ["W", -1.21, 1, 15, 2.65, 3.04, 17.3, 0.09], ["W", -0.84, 1, 13, 2.65, 2.93, 16.3, 0.0], ["W", "bulk", null, 14, 2.74, 2.93, 15.9, 0.0]]}, "r²SCAN_other_forms": [{"repeat_in_coincidence_cells": 1, "boundary_energy_J_m2": 2.976, "excess_volume_A3_per_A2": 0.32}, {"repeat_in_coincidence_cells": 2, "boundary_energy_J_m2": 2.978, "excess_volume_A3_per_A2": 0.28}], "r²SCAN_structure": {"about": "The relaxed bicrystal, in Cartesian Å. One boundary lies at z = 13.27, and the other at about 0.", "cell": [[11.204, -6.722, 0.0], [2.241, 6.722, 0.0], [0.0, 0.0, 26.535]], "atoms": ["W 1.91 5.36 0.01", "W 10.33 -1.67 0.23", "W 5.70 3.00 0.77", "W 1.04 2.96 0.80", "W 7.98 -3.82 0.97", "W 3.44 1.23 1.16", "W 7.95 1.40 1.28", "W 10.16 -5.34 1.30", "W 5.78 0.05 1.89", "W 1.16 0.06 1.93", "W 10.20 0.08 2.02", "W 3.47 -1.50 2.43", "W 8.00 -1.50 2.44", "W 12.38 -1.50 2.51", "W 3.44 3.73 2.74", "W 5.72 -2.99 2.81", "W 10.18 -3.00 2.94", "W 5.69 2.25 3.42", "W 1.22 2.25 3.47", "W 7.94 -4.49 3.54", "W 3.46 0.77 3.95", "W 7.94 0.77 4.00", "W 10.19 -5.96 4.04", "W 5.71 -0.76 4.50", "W 3.46 5.95 4.52", "W 10.18 -0.75 4.58", "W 5.70 4.47 5.01", "W 7.94 -2.24 5.05", "W 12.43 -2.25 5.07", "W 3.46 2.99 5.53", "W 7.94 2.99 5.54", "W 10.19 -3.73 5.60", "W 5.69 1.49 6.06", "W 1.23 1.50 6.11", "W 10.18 1.50 6.13", "W 3.46 0.00 6.59", "W 7.94 0.00 6.63", "W 12.43 0.00 6.65", "W 5.70 -1.51 7.13", "W 3.46 5.23 7.14", "W 10.19 -1.50 7.18", "W 5.70 3.73 7.65", "W 7.94 -3.00 7.72", "W 12.43 -2.99 7.72", "W 7.93 2.23 8.18", "W 3.46 2.24 8.20", "W 10.19 -4.47 8.23", "W 5.69 0.74 8.68", "W 1.24 0.78 8.74", "W 10.18 0.76 8.74", "W 3.46 -0.76 9.22", "W 7.93 -0.79 9.26", "W 12.43 -0.75 9.29", "W 3.46 4.51 9.74", "W 5.69 -2.26 9.76", "W 10.18 -2.26 9.82", "W 5.69 3.00 10.31", "W 1.25 3.01 10.47", "W 7.92 -3.75 10.48", "W 7.88 1.48 10.74", "W 3.52 1.51 10.81", "W 10.21 -5.21 10.82", "W 5.68 -0.10 11.26", "W 10.12 -0.08 11.33", "W 1.32 -0.03 11.34", "W 3.46 -1.42 11.94", "W 7.89 -1.39 11.98", "W 12.42 -1.23 12.06", "W 3.51 3.83 12.29", "W 5.53 -3.00 12.43", "W 10.16 -2.98 12.49", "W 5.87 1.69 13.01", "W 8.65 1.35 13.25", "W 8.97 -5.33 13.26", "W 11.54 -5.36 13.27", "W 3.11 1.67 13.50", "W 7.75 -3.00 14.04", "W 12.41 -2.96 14.06", "W 5.46 3.82 14.24", "W 10.01 -1.23 14.43", "W 5.49 -1.40 14.55", "W 3.29 5.34 14.57", "W 7.66 -0.05 15.16", "W 12.29 -0.06 15.19", "W 3.25 -0.08 15.29", "W 9.97 1.50 15.70", "W 5.45 1.50 15.70", "W 1.07 1.50 15.78", "W 10.00 -3.73 16.00", "W 7.73 2.99 16.07", "W 3.27 3.00 16.20", "W 7.76 -2.25 16.69", "W 12.22 -2.25 16.73", "W 5.50 4.49 16.80", "W 9.98 -0.77 17.22", "W 5.50 -0.77 17.27", "W 3.25 5.96 17.30", "W 7.74 0.76 17.77", "W 9.98 -5.95 17.79", "W 3.26 0.75 17.85", "W 7.75 -4.47 18.28", "W 5.50 2.24 18.32", "W 1.02 2.25 18.34", "W 9.99 -2.99 18.79", "W 5.51 -2.99 18.81", "W 3.26 3.73 18.87", "W 7.75 -1.49 19.33", "W 12.22 -1.50 19.37", "W 3.26 -1.50 19.39", "W 9.99 0.00 19.86", "W 5.51 0.00 19.90", "W 1.01 0.00 19.92", "W 7.75 1.51 20.40", "W 9.98 -5.23 20.41", "W 3.26 1.50 20.45", "W 7.75 -3.73 20.92", "W 1.02 2.99 20.99", "W 5.51 3.00 20.98", "W 5.51 -2.23 21.45", "W 9.98 -2.24 21.46", "W 3.26 4.47 21.50", "W 7.75 -0.74 21.94", "W 12.21 -0.78 22.00", "W 3.26 -0.76 22.01", "W 9.98 0.76 22.49", "W 5.51 0.79 22.52", "W 1.01 0.75 22.56", "W 9.99 -4.51 23.01", "W 7.75 2.26 23.03", "W 3.26 2.26 23.08", "W 7.76 -3.00 23.58", "W 12.20 -3.01 23.73", "W 5.52 3.75 23.75", "W 5.56 -1.48 24.00", "W 9.93 -1.51 24.08", "W 3.24 5.21 24.09", "W 7.77 0.10 24.53", "W 3.32 0.08 24.60", "W 12.12 0.03 24.60", "W 9.99 1.42 25.21", "W 5.56 1.39 25.25", "W 1.02 1.23 25.32", "W 9.93 -3.83 25.56", "W 7.91 3.00 25.69", "W 3.28 2.98 25.76", "W 7.58 -1.69 26.28", "W 4.79 -1.35 26.51", "W 4.48 5.33 26.53"]}, "run_times": ["search for the boundary's low forms, on the learned potential NEP89 (in LAMMPS) and the learned potential PET-MAD, 2 runs: 390 to 440 s each on 16 vCPUs (AMD EPYC).", "r²SCAN relaxation of the bulk, in our DFT code (1 atoms): 18 s on 16 vCPUs (AMD EPYC).", "r²SCAN relaxation of one form of the boundary, with single points of it and of the perfect crystal, in our DFT code, 3 runs (48 to 98 atoms): 141 to 428 s each on 16 vCPUs (AMD EPYC).", "r²SCAN relaxation of one form of the boundary, with single points of it and of the perfect crystal, in our DFT code, 2 runs (146 to 148 atoms): 298 to 338 s each on 32 vCPUs (AMD EPYC).", "search for the boundary's lowest vacancy and self-interstitial, on the search's potentials (148 atoms): 130 s on 16 vCPUs (AMD EPYC).", "r²SCAN relaxation of the boundary's supercell, in our DFT code, 2 runs (148 atoms): 117 to 133 s each on 16 vCPUs (AMD EPYC).", "search for the weakest cut, on the learned potential PET-MAD (148 atoms): 115 s on 16 vCPUs (AMD EPYC).", "r²SCAN relaxation and single point of the cleaved cell, in our DFT code, 2 runs (148 atoms): 1,027 to 1,093 s each on 32 vCPUs (AMD EPYC).", "r²SCAN single points of the bicrystal and the perfect crystal, in our DFT code (148 atoms): 987 s on 32 vCPUs (AMD EPYC).", "PBEsol relaxation of the bulk, in our DFT code (1 atoms): 13 s on 16 vCPUs (AMD EPYC).", "PBEsol single points of the bicrystal and the perfect crystal, in our DFT code (148 atoms): 806 s on 32 vCPUs (AMD EPYC).", "PBEsol single point of the cleaved cell, in our DFT code (148 atoms): 931 s on 32 vCPUs (Intel Xeon).", "RPBE relaxation of the bulk, in our DFT code (1 atoms): 14 s on 16 vCPUs (AMD EPYC).", "RPBE single points of the bicrystal and the perfect crystal, in our DFT code (148 atoms): 759 s on 32 vCPUs (AMD EPYC).", "RPBE single point of the cleaved cell, in our DFT code (148 atoms): 918 s on 32 vCPUs (Intel Xeon).", "r²SCAN single points of the bicrystal and the perfect crystal, in our DFT code, 2 runs (48 to 98 atoms): 490 to 1,309 s each on 16 vCPUs (AMD EPYC)."]}